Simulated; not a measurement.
{"material": "V₃Si on 3C-SiC(001)", "family": "contacts to silicon carbide", "design": {"semiconductor": "3C-SiC", "face": "(001)", "contact": "V3Si"}, "name": "V₃Si on 3C-SiC(001)", "semiconductor": "3C-SiC", "semiconductor_face": "(001)", "contact": "V3Si", "contact_structure": "A15", "contact_space_group": "Pm-3n", "spin": "none, so any magnetic order is left out", "terminating_element": null, "segregated_element": null, "method": "Periodic cells of alternating semiconductor and contact, each with two interfaces and its own orientation of the contact, which takes the strain. The learned potential PET-MAD chose each cell's endings and arrangement. Our DFT code then relaxed all but the semiconductor's middle in r²SCAN (PAW, 480 eV). A barrier joins r²SCAN's Fermi level to the bulk's HSE06 band edges through the electrostatic potential in that middle, with spin–orbit coupling in the valence edge. It and the interface energy are means of the cell's two interfaces. The interface energy is against the bulk semiconductor and the strained contact, whose strain energy is the learned potential's, at the chemical potentials given, which are in the middle of any range that is left free, and against the pure element for any added atoms. That with no reservoir has each cell at the potentials that favour it least, of those that the two crystals allow. A relaxation has settled once its forces are under 0.12 eV/Å and the next step promises under 0.03 eV, or once they are under 0.35 eV/Å and two steps have gained under 0.03 eV.", "check_against_measurements": {"summary": "This method failed its comparison with measurements on such contacts. Against 8 published barriers of cleanly laid or reacted contacts on bare 6H-SiC, it was 0.39 eV off (root mean square), and 0.18 eV too high on average. Seven more, on oxygen-covered 3C-SiC, were 0.71 eV too low. Over all 15, the difference between two contacts was 0.51 eV off, which is worse than the 0.41 eV of predicting none, and had the right sign in only 12 of 23 pairs that differ by 0.2 eV or more. Most compounds, and interface energies, are unchecked. The calculated gaps are 0.11 to 0.14 eV under the measured ones in Hara's thesis (Kyoto University). So these values are this method's, and aren't known to be a real contact's.", "properties": {}}, "notes": ["every interface is clean and at 0 K; the search lets the outer 3 to 4 Å of each crystal mix, which for a reactive metal can take up most or all of the contact, as that may be only 11 Å thick", "the search is short and can miss the lowest arrangement, and the barriers have no image lowering or band bending", "the k-mesh is shifted to leave out the zone's centre, so states at a band's very edge aren't sampled; a negative barrier means that the Fermi level lies in the band, and its size is rough", "VASP supplied the band edges' small steps from the k-mesh to the true extrema, and the spin–orbit shift"], "electron_barrier_eV": 0.26, "hole_barrier_eV": 1.96, "hse06_band_gap_eV": 2.22, "interface_energy_J_per_m2": 2.04, "interface_energy_with_no_reservoir_J_per_m2": 2.37, "values_are": "means over the cells", "cells_without_a_result": 0, "barrier_standard_error_eV": 0.19, "barrier_standard_error_is": "from the 0.27 eV by which such a contact's cells usually scatter", "chemical_potentials_against_the_elements_eV": {"Si": -0.36, "C": -0.36, "V": -0.56}, "cells": [{"contact_face": "(100)", "contact_strains_percent": [4.0, 4.0], "area_angstrom2": 47.4, "formula": "C46Si64V41", "electron_barrier_eV": 0.3, "hole_barrier_eV": 1.92, "interface_energy_J_per_m2": 2.09, "rough_electron_barriers_at_the_semiconductors_upper_and_lower_faces_from_the_field_in_its_middle_eV": [0.43, 0.18], "k_mesh": [4, 4, 1], "largest_force_eV_per_angstrom": 0.069, "relaxation_settled": true, "thickest_mixed_layer_angstrom": 0.3, "contact_atoms": 55, "contact_atoms_over_3.6_angstrom_from_the_semiconductors": 38, "structure_from_the_learned_potential": {"lattice_angstrom": [[3.079, 6.157, 0.0], [-6.157, 3.079, 0.0], [2.688, -1.355, 37.196]], "species": ["V", "V", "V", "Si", "Si", "V", "V", "V", "C", "V", "Si", "Si", "Si", "Si", "Si", "C", "C", "C", "C", "C", "Si", "Si", "Si", "Si", "Si", "C", "C", "C", "C", "C", "Si", "Si", "Si", "Si", "Si", "C", "C", "C", "C", "C", "Si", "Si", "Si", "Si", "Si", "C", "C", "C", "C", "C", "Si", "Si", "Si", "Si", "Si", "C", "C", "C", "C", "C", "Si", "Si", "Si", "Si", "Si", "C", "C", "C", "C", "C", "Si", "Si", "Si", "Si", "Si", "C", "C", "C", "C", "C", "Si", "Si", "Si", "Si", "Si", "C", "C", "C", "C", "C", "Si", "Si", "Si", "Si", "Si", "C", "C", "C", "C", "C", "Si", "Si", "Si", "Si", "Si", "V", "V", "Si", "Si", "V", "V", "V", "V", "V", "V", "Si", "V", "Si", "V", "V", "V", "V", "V", "V", "V", "Si", "Si", "V", "V", "V", "V", "Si", "Si", "V", "V", "V", "V", "V", "V", "V", "V", "Si", "Si", "V", "V", "V", "V", "Si", "Si", "V", "V"], "cartesian_positions_angstrom": [[0.359, 2.919, -13.638], [-1.132, 7.497, -13.193], [-1.509, 0.955, -12.63], [-5.14, 3.804, -12.616], [-0.3, 5.072, -12.572], [-2.348, 3.311, -12.569], [-3.726, 7.879, -12.51], [-3.155, 5.491, -12.453], [-3.096, 1.623, -11.478], [0.166, 2.971, -11.201], [-1.65, 7.697, -10.525], [-1.647, 4.655, -10.386], [-4.327, 4.569, -10.332], [1.665, 4.707, -10.285], [-1.657, 1.51, -10.289], [-1.549, 6.194, -9.31], [-4.61, 3.038, -9.3], [-1.497, 3.09, -9.272], [1.515, 3.086, -9.254], [1.515, 6.181, -9.172], [-3.074, 6.168, -8.19], [-3.078, 3.061, -8.184], [-6.138, 3.097, -8.168], [-0.034, 6.164, -8.156], [0.009, 3.084, -8.138], [-3.078, 4.616, -7.107], [-3.074, 7.702, -7.094], [0.008, 1.545, -7.076], [-0.014, 4.625, -7.077], [-0.003, 7.701, -7.077], [1.541, 4.624, -5.994], [-1.548, 4.616, -5.988], [-4.609, 4.622, -5.99], [-1.539, 1.538, -5.986], [-1.543, 7.702, -5.986], [-4.618, 3.084, -4.902], [1.542, 3.083, -4.906], [1.54, 6.157, -4.903], [-1.542, 3.078, -4.902], [-1.541, 6.158, -4.904], [0.0, 6.157, -3.81], [-3.079, 3.079, -3.81], [-3.079, 6.157, -3.81], [0.0, 0.0, -3.81], [0.0, 3.079, -3.81], [-3.079, 1.539, -2.721], [-3.079, 4.618, -2.721], [-3.079, 7.696, -2.721], [0.0, 1.539, -2.721], [0.0, 4.618, -2.721], [1.539, 4.618, -1.633], [-1.539, 1.539, -1.633], [-1.539, 4.618, -1.633], [-1.539, 7.696, -1.633], [-4.618, 4.618, -1.633], [1.539, 6.157, -0.544], [-1.539, 3.079, -0.544], [-1.539, 6.157, -0.544], [-4.618, 3.079, -0.544], [1.539, 3.079, -0.544], [-3.079, 6.157, 0.544], [0.0, 0.0, 0.544], [0.0, 3.079, 0.544], [0.0, 6.157, 0.544], [-3.079, 3.079, 0.544], [-3.079, 7.696, 1.633], [0.0, 1.539, 1.633], [0.0, 4.618, 1.633], [-3.079, 1.539, 1.633], [-3.079, 4.618, 1.633], [-1.539, 4.618, 2.721], [-1.539, 7.696, 2.721], [-4.618, 4.618, 2.721], [1.539, 4.618, 2.721], [-1.539, 1.539, 2.721], [-1.539, 6.157, 3.81], [-4.618, 3.079, 3.81], [1.539, 3.079, 3.81], [1.539, 6.157, 3.81], [-1.539, 3.079, 3.81], [0.0, 3.077, 4.901], [-0.004, 6.157, 4.897], [-3.081, 3.071, 4.897], [-3.075, 6.161, 4.896], [0.004, -0.004, 4.898], [-3.078, 4.616, 5.973], [-0.022, 1.529, 5.993], [0.021, 4.624, 5.995], [-3.047, 7.699, 5.999], [-0.032, 7.689, 5.998], [-4.623, 4.606, 7.052], [-1.534, 4.623, 7.056], [-1.586, 1.532, 7.07], [1.586, 4.617, 7.07], [-1.539, 7.692, 7.149], [-4.575, 6.146, 8.101], [-1.584, 3.081, 8.1], [1.54, 6.153, 8.179], [-4.65, 3.083, 8.228], [-1.508, 6.147, 8.239], [-0.001, 3.072, 9.112], [-3.074, 3.424, 9.248], [-3.089, 5.8, 9.25], [-0.061, 0.378, 9.266], [0.071, 5.769, 9.27], [-1.275, 6.55, 11.174], [-4.909, 2.67, 11.2], [-2.288, 2.24, 11.228], [-3.896, 6.982, 11.231], [-0.295, 4.248, 11.228], [0.281, 1.89, 11.229], [-3.08, 4.615, 11.859], [1.525, 6.151, 12.059], [-3.515, 1.91, 13.377], [-2.68, 7.303, 13.38], [-0.803, 5.395, 13.397], [1.094, 3.438, 13.404], [-5.406, 3.821, 13.407], [-1.133, 2.704, 13.406], [-3.098, 4.607, 14.446], [1.516, 6.145, 14.471], [-0.402, 4.19, 15.646], [-5.009, 2.654, 15.646], [-1.189, 6.553, 15.645], [0.361, 1.943, 15.648], [-2.339, 2.305, 15.641], [-3.863, 6.907, 15.642], [-3.098, 4.608, 16.764], [1.519, 6.148, 16.766], [-1.142, 2.693, 17.903], [-2.682, 7.311, 17.904], [-0.788, 5.375, 17.91], [-5.41, 3.836, 17.905], [1.102, 3.444, 17.907], [-3.515, 1.9, 17.902], [-3.099, 4.61, 19.052], [1.517, 6.144, 19.05], [-0.384, 4.197, 20.18], [-5.026, 2.641, 20.158], [-1.173, 6.561, 20.173], [0.346, 1.944, 20.16], [-2.316, 2.272, 20.164], [-3.884, 6.94, 20.173], [-3.091, 4.608, 21.254], [1.515, 6.144, 21.367], [-1.148, 2.686, 22.43], [-2.683, 7.322, 22.412], [-0.774, 5.363, 22.455], [-5.426, 3.853, 22.403], [1.105, 3.458, 22.442], [-3.518, 1.891, 22.385]]}, "structure_relaxed_in_r2scan": {"lattice_angstrom": [[3.079, 6.157, 0.0], [-6.157, 3.079, 0.0], [2.722, -1.316, 37.179]], "species": ["V", "V", "V", "Si", "Si", "V", "V", "V", "C", "V", "Si", "Si", "Si", "Si", "Si", "C", "C", "C", "C", "C", "Si", "Si", "Si", "Si", "Si", "C", "C", "C", "C", "C", "Si", "Si", "Si", "Si", "Si", "C", "C", "C", "C", "C", "Si", "Si", "Si", "Si", "Si", "C", "C", "C", "C", "C", "Si", "Si", "Si", "Si", "Si", "C", "C", "C", "C", "C", "Si", "Si", "Si", "Si", "Si", "C", "C", "C", "C", "C", "Si", "Si", "Si", "Si", "Si", "C", "C", "C", "C", "C", "Si", "Si", "Si", "Si", "Si", "C", "C", "C", "C", "C", "Si", "Si", "Si", "Si", "Si", "C", "C", "C", "C", "C", "Si", "Si", "Si", "Si", "Si", "V", "V", "Si", "Si", "V", "V", "V", "V", "V", "V", "Si", "V", "Si", "V", "V", "V", "V", "V", "V", "V", "Si", "Si", "V", "V", "V", "V", "Si", "Si", "V", "V", "V", "V", "V", "V", "V", "V", "Si", "Si", "V", "V", "V", "V", "Si", "Si", "V", "V"], "cartesian_positions_angstrom": [[0.335, 2.895, -13.6], [-1.151, 7.473, -13.139], [-1.527, 0.914, -12.617], [-5.128, 3.771, -12.596], [-0.286, 5.052, -12.561], [-2.309, 3.324, -12.542], [-3.656, 7.872, -12.514], [-3.194, 5.478, -12.383], [-3.072, 1.584, -11.467], [0.174, 2.971, -11.191], [-1.648, 7.69, -10.527], [-1.619, 4.637, -10.371], [-4.324, 4.573, -10.313], [1.661, 4.72, -10.308], [-1.638, 1.502, -10.287], [-1.544, 6.186, -9.304], [-4.607, 3.036, -9.295], [-1.5, 3.081, -9.26], [1.519, 3.092, -9.256], [1.514, 6.177, -9.164], [-3.073, 6.168, -8.198], [-3.081, 3.052, -8.181], [-6.139, 3.094, -8.168], [-0.031, 6.163, -8.155], [0.011, 3.082, -8.133], [-3.079, 4.616, -7.106], [-3.072, 7.699, -7.09], [0.01, 1.541, -7.069], [-0.014, 4.623, -7.07], [-0.004, 7.698, -7.068], [1.541, 4.623, -5.994], [-1.548, 4.615, -5.989], [-4.609, 4.619, -5.99], [-1.539, 1.536, -5.986], [-1.543, 7.699, -5.985], [-4.618, 3.081, -4.899], [1.542, 3.082, -4.904], [1.541, 6.156, -4.9], [-1.542, 3.077, -4.9], [-1.542, 6.156, -4.901], [0.0, 6.157, -3.81], [-3.079, 3.079, -3.81], [-3.079, 6.157, -3.81], [0.0, 0.0, -3.81], [0.0, 3.079, -3.81], [-3.079, 1.539, -2.721], [-3.079, 4.618, -2.721], [-3.079, 7.696, -2.721], [0.0, 1.539, -2.721], [0.0, 4.618, -2.721], [1.539, 4.618, -1.633], [-1.539, 1.539, -1.633], [-1.539, 4.618, -1.633], [-1.539, 7.696, -1.633], [-4.618, 4.618, -1.633], [1.539, 6.157, -0.544], [-1.539, 3.079, -0.544], [-1.539, 6.157, -0.544], [-4.618, 3.079, -0.544], [1.539, 3.079, -0.544], [-3.079, 6.157, 0.544], [0.0, 0.0, 0.544], [0.0, 3.079, 0.544], [0.0, 6.157, 0.544], [-3.079, 3.079, 0.544], [-3.079, 7.696, 1.633], [0.0, 1.539, 1.633], [0.0, 4.618, 1.633], [-3.079, 1.539, 1.633], [-3.079, 4.618, 1.633], [-1.539, 4.618, 2.721], [-1.539, 7.696, 2.721], [-4.618, 4.618, 2.721], [1.539, 4.618, 2.721], [-1.539, 1.539, 2.721], [-1.539, 6.157, 3.81], [-4.618, 3.079, 3.81], [1.539, 3.079, 3.81], [1.539, 6.157, 3.81], [-1.539, 3.079, 3.81], [-0.0, 3.078, 4.904], [-0.002, 6.157, 4.899], [-3.08, 3.072, 4.897], [-3.076, 6.163, 4.896], [0.003, -0.002, 4.899], [-3.076, 4.619, 5.97], [-0.021, 1.53, 5.99], [0.021, 4.626, 5.994], [-3.051, 7.702, 5.99], [-0.026, 7.688, 5.991], [-4.621, 4.614, 7.046], [-1.534, 4.62, 7.054], [-1.587, 1.532, 7.074], [1.59, 4.622, 7.073], [-1.538, 7.695, 7.135], [-4.579, 6.148, 8.096], [-1.578, 3.083, 8.097], [1.544, 6.154, 8.192], [-4.64, 3.084, 8.207], [-1.513, 6.154, 8.227], [0.0, 3.074, 9.123], [-3.07, 3.426, 9.248], [-3.097, 5.795, 9.252], [-0.039, 0.379, 9.266], [0.058, 5.766, 9.269], [-1.314, 6.547, 11.18], [-4.882, 2.67, 11.222], [-2.26, 2.25, 11.232], [-3.924, 6.978, 11.238], [-0.291, 4.292, 11.217], [0.281, 1.857, 11.216], [-3.087, 4.616, 11.903], [1.522, 6.154, 12.127], [-3.522, 1.916, 13.358], [-2.684, 7.298, 13.375], [-0.808, 5.399, 13.426], [1.077, 3.463, 13.415], [-5.418, 3.821, 13.438], [-1.128, 2.688, 13.421], [-3.11, 4.608, 14.484], [1.51, 6.145, 14.476], [-0.392, 4.176, 15.645], [-4.993, 2.646, 15.67], [-1.22, 6.572, 15.664], [0.333, 1.959, 15.65], [-2.345, 2.304, 15.644], [-3.868, 6.911, 15.648], [-3.098, 4.609, 16.778], [1.519, 6.15, 16.785], [-1.122, 2.7, 17.918], [-2.662, 7.324, 17.905], [-0.785, 5.378, 17.912], [-5.421, 3.842, 17.912], [1.075, 3.44, 17.925], [-3.545, 1.89, 17.899], [-3.109, 4.616, 19.046], [1.518, 6.147, 19.062], [-0.395, 4.174, 20.176], [-5.024, 2.622, 20.168], [-1.189, 6.587, 20.17], [0.343, 1.97, 20.171], [-2.324, 2.284, 20.17], [-3.886, 6.936, 20.185], [-3.092, 4.611, 21.266], [1.514, 6.153, 21.355], [-1.14, 2.706, 22.433], [-2.679, 7.336, 22.408], [-0.793, 5.368, 22.433], [-5.41, 3.855, 22.39], [1.104, 3.435, 22.482], [-3.486, 1.89, 22.416]]}}, {"contact_face": "(110)", "contact_strains_percent": [-1.3, -6.9], "area_angstrom2": 56.9, "formula": "C61Si85V48", "electron_barrier_eV": 0.23, "hole_barrier_eV": 2.0, "interface_energy_J_per_m2": 1.98, "k_mesh": [4, 4, 1], "largest_force_eV_per_angstrom": 0.054, "relaxation_settled": true, "thickest_mixed_layer_angstrom": 0.2, "contact_atoms": 67, "contact_atoms_over_3.6_angstrom_from_the_semiconductors": 45, "structure_from_the_learned_potential": {"lattice_angstrom": [[6.157, 0.0, 0.0], [0.0, 9.236, 0.0], [1.613, -1.943, 38.647]], "species": ["V", "V", "V", "V", "V", "V", "V", "V", "C", "V", "V", "V", "V", "Si", "Si", "Si", "Si", "Si", "Si", "Si", "Si", "Si", "C", "C", "C", "C", "C", "C", "Si", "Si", "Si", "Si", "Si", "Si", "C", "C", "C", "C", "C", "C", "Si", "Si", "Si", "Si", "Si", "Si", "C", "C", "C", "C", "C", "C", "Si", "Si", "Si", "Si", "Si", "Si", "C", "C", "C", "C", "C", "C", "Si", "Si", "Si", "Si", "Si", "Si", "C", "C", "C", "C", "C", "C", "Si", "Si", "Si", "Si", "Si", "Si", "C", "C", "C", "C", "C", "C", "Si", "Si", "Si", "Si", "Si", "Si", "C", "C", "C", "C", "C", "C", "Si", "Si", "Si", "Si", "Si", "Si", "C", "C", "C", "C", "C", "C", "Si", "Si", "Si", "Si", "Si", "Si", "C", "C", "C", "C", "C", "C", "Si", "Si", "Si", "Si", "Si", "Si", "C", "C", "C", "C", "C", "C", "Si", "Si", "Si", "Si", "Si", "Si", "Si", "Si", "Si", "Si", "V", "V", "V", "V", "V", "V", "V", "V", "V", "V", "V", "V", "Si", "Si", "Si", "Si", "V", "V", "V", "V", "V", "V", "V", "V", "V", "V", "V", "V", "Si", "Si", "Si", "Si", "V", "V", "V", "V", "V", "V", "V", "V", "V", "V", "V", "V", "Si", "Si", "Si", "Si"], "cartesian_positions_angstrom": [[0.719, 3.087, -14.485], [2.199, 0.782, -14.296], [2.197, 5.393, -14.295], [0.723, 7.706, -14.275], [4.578, 8.863, -13.534], [4.576, 6.546, -13.53], [4.549, 1.97, -13.475], [4.549, 4.205, -13.474], [6.126, 3.084, -12.628], [2.072, 3.086, -12.57], [0.43, 5.119, -12.489], [0.43, 1.054, -12.49], [2.524, 7.706, -12.449], [2.963, 0.84, -11.947], [2.963, 5.334, -11.945], [0.06, 7.705, -11.926], [4.858, 1.471, -10.478], [4.86, 4.695, -10.48], [4.386, 7.701, -10.429], [1.348, 4.692, -10.257], [1.344, 1.475, -10.257], [1.683, 7.7, -10.197], [4.663, 3.083, -9.418], [4.603, 6.175, -9.294], [4.602, 9.227, -9.294], [1.543, 3.083, -9.29], [1.532, 9.228, -9.143], [1.532, 6.174, -9.142], [3.12, 3.083, -8.252], [6.143, 3.084, -8.196], [6.118, 6.183, -8.145], [3.102, 0.015, -8.145], [3.104, 6.15, -8.145], [6.118, 9.218, -8.145], [3.097, 4.594, -7.103], [3.097, 1.57, -7.104], [6.138, 1.551, -7.094], [6.138, 4.615, -7.093], [3.097, 7.7, -7.066], [6.134, 7.7, -7.05], [1.541, 1.551, -6.009], [1.541, 4.61, -6.008], [4.616, 4.608, -5.985], [1.541, 7.699, -5.989], [4.616, 1.553, -5.986], [4.612, 7.699, -5.962], [1.538, 3.08, -4.908], [1.541, 6.153, -4.911], [1.541, 0.009, -4.91], [4.618, 3.08, -4.892], [4.616, 6.15, -4.895], [4.616, 0.011, -4.895], [3.079, 0.0, -3.81], [3.079, 3.079, -3.81], [3.079, 6.157, -3.81], [6.157, 0.0, -3.81], [6.157, 3.079, -3.81], [6.157, 6.157, -3.81], [3.079, 1.539, -2.721], [3.079, 4.618, -2.721], [3.079, 7.696, -2.721], [6.157, 1.539, -2.721], [6.157, 4.618, -2.721], [6.157, 7.696, -2.721], [4.618, 7.696, -1.633], [4.618, 1.539, -1.633], [4.618, 4.618, -1.633], [1.539, 7.696, -1.633], [1.539, 1.539, -1.633], [1.539, 4.618, -1.633], [4.618, 0.0, -0.544], [4.618, 3.079, -0.544], [4.618, 6.157, -0.544], [1.539, 0.0, -0.544], [1.539, 3.079, -0.544], [1.539, 6.157, -0.544], [0.0, 6.157, 0.544], [0.0, 0.0, 0.544], [0.0, 3.079, 0.544], [3.079, 6.157, 0.544], [3.079, 0.0, 0.544], [3.079, 3.079, 0.544], [0.0, 7.696, 1.633], [0.0, 1.539, 1.633], [0.0, 4.618, 1.633], [3.079, 7.696, 1.633], [3.079, 1.539, 1.633], [3.079, 4.618, 1.633], [1.539, 4.618, 2.721], [1.539, 7.696, 2.721], [1.539, 1.539, 2.721], [4.618, 4.618, 2.721], [4.618, 7.696, 2.721], [4.618, 1.539, 2.721], [1.539, 6.157, 3.81], [1.539, 0.0, 3.81], [1.539, 3.079, 3.81], [4.618, 6.157, 3.81], [4.618, 0.0, 3.81], [4.618, 3.079, 3.81], [3.08, 3.072, 4.896], [3.078, 6.16, 4.896], [3.079, -0.002, 4.893], [6.157, 3.072, 4.9], [6.158, 6.16, 4.9], [6.158, -0.002, 4.897], [3.079, 4.616, 5.979], [6.157, 4.616, 5.987], [3.078, 7.703, 5.991], [3.08, 1.528, 5.991], [0.004, 1.528, 5.999], [6.154, 7.704, 5.999], [1.545, 4.607, 7.063], [4.613, 4.621, 7.063], [1.542, 7.707, 7.079], [4.616, 1.521, 7.079], [4.611, 7.703, 7.086], [1.548, 1.524, 7.086], [1.537, 6.156, 8.137], [4.621, 3.072, 8.138], [1.558, 3.064, 8.167], [4.6, 6.162, 8.167], [4.61, 9.228, 8.216], [1.548, -0.002, 8.216], [6.147, 3.073, 9.21], [0.012, 6.152, 9.211], [3.115, 3.073, 9.243], [3.042, 6.152, 9.244], [6.158, 9.23, 9.298], [3.08, 9.23, 9.332], [6.158, 4.612, 10.268], [3.078, 4.613, 10.318], [6.147, 1.568, 10.351], [0.01, 7.656, 10.353], [3.14, 1.569, 10.414], [3.019, 7.656, 10.415], [4.64, 4.834, 11.34], [1.518, 4.385, 11.34], [4.619, 7.303, 11.358], [1.54, 1.917, 11.358], [4.68, 1.552, 11.549], [1.481, 7.668, 11.551], [4.582, 3.421, 13.242], [1.579, 5.793, 13.246], [1.58, 1.004, 13.434], [4.578, 8.21, 13.436], [1.02, 3.408, 13.797], [5.142, 5.805, 13.797], [0.942, 8.013, 13.988], [5.218, 1.198, 13.988], [3.082, 4.609, 14.977], [3.072, 6.902, 15.017], [3.09, 2.314, 15.016], [3.082, 9.226, 15.1], [5.424, 3.468, 15.602], [0.738, 5.749, 15.606], [5.399, 8.066, 15.738], [0.762, 1.15, 15.736], [4.636, 5.754, 16.594], [4.644, 1.166, 16.626], [1.52, 8.052, 16.628], [1.528, 3.465, 16.592], [3.888, 8.064, 17.497], [3.899, 3.468, 17.463], [2.268, 5.75, 17.465], [2.279, 1.155, 17.493], [6.154, 6.906, 18.309], [6.166, 2.311, 18.303], [6.16, 4.61, 18.297], [6.159, 9.225, 18.322], [2.282, 8.065, 19.156], [2.286, 3.461, 19.14], [3.88, 5.761, 19.143], [3.892, 1.149, 19.154], [1.54, 5.761, 20.034], [1.547, 1.148, 20.021], [4.624, 8.066, 20.038], [4.623, 3.461, 20.027], [0.803, 8.066, 20.912], [0.802, 3.461, 20.909], [5.356, 5.761, 20.928], [5.362, 1.148, 20.912], [3.086, 6.913, 21.758], [3.084, 2.306, 21.73], [3.086, 4.612, 21.758], [3.084, 9.221, 21.734], [5.344, 8.064, 22.601], [5.343, 3.461, 22.599], [0.805, 5.764, 22.605], [0.768, 1.146, 22.525], [4.62, 5.762, 23.499], [4.628, 1.145, 23.469], [1.53, 8.068, 23.451], [1.529, 3.458, 23.451]]}, "structure_relaxed_in_r2scan": {"lattice_angstrom": [[6.157, 0.0, 0.0], [0.0, 9.236, 0.0], [1.574, -1.936, 38.702]], "species": ["V", "V", "V", "V", "V", "V", "V", "V", "C", "V", "V", "V", "V", "Si", "Si", "Si", "Si", "Si", "Si", "Si", "Si", "Si", "C", "C", "C", "C", "C", "C", "Si", "Si", "Si", "Si", "Si", "Si", "C", "C", "C", "C", "C", "C", "Si", "Si", "Si", "Si", "Si", "Si", "C", "C", "C", "C", "C", "C", "Si", "Si", "Si", "Si", "Si", "Si", "C", "C", "C", "C", "C", "C", "Si", "Si", "Si", "Si", "Si", "Si", "C", "C", "C", "C", "C", "C", "Si", "Si", "Si", "Si", "Si", "Si", "C", "C", "C", "C", "C", "C", "Si", "Si", "Si", "Si", "Si", "Si", "C", "C", "C", "C", "C", "C", "Si", "Si", "Si", "Si", "Si", "Si", "C", "C", "C", "C", "C", "C", "Si", "Si", "Si", "Si", "Si", "Si", "C", "C", "C", "C", "C", "C", "Si", "Si", "Si", "Si", "Si", "Si", "C", "C", "C", "C", "C", "C", "Si", "Si", "Si", "Si", "Si", "Si", "Si", "Si", "Si", "Si", "V", "V", "V", "V", "V", "V", "V", "V", "V", "V", "V", "V", "Si", "Si", "Si", "Si", "V", "V", "V", "V", "V", "V", "V", "V", "V", "V", "V", "V", "Si", "Si", "Si", "Si", "V", "V", "V", "V", "V", "V", "V", "V", "V", "V", "V", "V", "Si", "Si", "Si", "Si"], "cartesian_positions_angstrom": [[0.782, 3.082, -14.446], [2.248, 0.789, -14.342], [2.247, 5.376, -14.341], [0.738, 7.699, -14.307], [4.574, 8.883, -13.597], [4.572, 6.516, -13.594], [4.589, 1.962, -13.516], [4.589, 4.202, -13.519], [6.156, 3.083, -12.616], [2.061, 3.081, -12.51], [0.448, 5.138, -12.498], [0.449, 1.027, -12.499], [2.56, 7.698, -12.443], [2.954, 0.807, -12.005], [2.955, 5.353, -12.004], [0.059, 7.7, -11.989], [4.844, 1.47, -10.484], [4.844, 4.691, -10.483], [4.389, 7.698, -10.442], [1.358, 4.687, -10.275], [1.359, 1.473, -10.275], [1.654, 7.698, -10.222], [4.662, 3.08, -9.42], [4.602, 6.171, -9.294], [4.602, 9.225, -9.294], [1.544, 3.08, -9.292], [1.528, 9.226, -9.153], [1.528, 6.17, -9.153], [3.119, 3.08, -8.25], [6.141, 3.08, -8.194], [6.118, 6.183, -8.146], [3.098, 0.014, -8.148], [3.098, 6.145, -8.148], [6.118, 9.212, -8.146], [3.096, 4.593, -7.099], [3.096, 1.566, -7.1], [6.138, 1.546, -7.092], [6.138, 4.613, -7.092], [3.096, 7.698, -7.067], [6.136, 7.698, -7.045], [1.54, 1.55, -6.009], [1.54, 4.608, -6.009], [4.615, 4.607, -5.986], [1.543, 7.697, -5.99], [4.615, 1.551, -5.986], [4.611, 7.697, -5.964], [1.538, 3.079, -4.908], [1.541, 6.151, -4.91], [1.541, 0.007, -4.91], [4.617, 3.079, -4.892], [4.616, 6.15, -4.895], [4.616, 0.008, -4.895], [3.079, 0.0, -3.81], [3.079, 3.079, -3.81], [3.079, 6.157, -3.81], [6.157, 0.0, -3.81], [6.157, 3.079, -3.81], [6.157, 6.157, -3.81], [3.079, 1.539, -2.721], [3.079, 4.618, -2.721], [3.079, 7.696, -2.721], [6.157, 1.539, -2.721], [6.157, 4.618, -2.721], [6.157, 7.696, -2.721], [4.618, 7.696, -1.633], [4.618, 1.539, -1.633], [4.618, 4.618, -1.633], [1.539, 7.696, -1.633], [1.539, 1.539, -1.633], [1.539, 4.618, -1.633], [4.618, 0.0, -0.544], [4.618, 3.079, -0.544], [4.618, 6.157, -0.544], [1.539, 0.0, -0.544], [1.539, 3.079, -0.544], [1.539, 6.157, -0.544], [0.0, 6.157, 0.544], [0.0, 0.0, 0.544], [0.0, 3.079, 0.544], [3.079, 6.157, 0.544], [3.079, 0.0, 0.544], [3.079, 3.079, 0.544], [0.0, 7.696, 1.633], [0.0, 1.539, 1.633], [0.0, 4.618, 1.633], [3.079, 7.696, 1.633], [3.079, 1.539, 1.633], [3.079, 4.618, 1.633], [1.539, 4.618, 2.721], [1.539, 7.696, 2.721], [1.539, 1.539, 2.721], [4.618, 4.618, 2.721], [4.618, 7.696, 2.721], [4.618, 1.539, 2.721], [1.539, 6.157, 3.81], [1.539, 0.0, 3.81], [1.539, 3.079, 3.81], [4.618, 6.157, 3.81], [4.618, 0.0, 3.81], [4.618, 3.079, 3.81], [3.08, 3.073, 4.9], [3.078, 6.162, 4.9], [3.079, -0.0, 4.896], [6.156, 3.073, 4.904], [6.158, 6.162, 4.904], [6.157, -0.001, 4.9], [3.079, 4.617, 5.978], [6.157, 4.617, 5.987], [3.079, 7.707, 5.991], [3.079, 1.527, 5.991], [0.004, 1.527, 6.0], [6.154, 7.707, 6.001], [1.546, 4.609, 7.067], [4.612, 4.625, 7.067], [1.543, 7.712, 7.085], [4.615, 1.522, 7.085], [4.609, 7.708, 7.095], [1.548, 1.525, 7.094], [1.539, 6.159, 8.13], [4.619, 3.074, 8.13], [1.557, 3.067, 8.167], [4.601, 6.166, 8.167], [4.608, 9.233, 8.223], [1.549, -0.0, 8.223], [6.141, 3.074, 9.209], [0.018, 6.158, 9.21], [3.12, 3.073, 9.246], [3.038, 6.159, 9.247], [6.158, 9.234, 9.313], [3.079, 9.234, 9.356], [6.158, 4.615, 10.251], [3.079, 4.616, 10.307], [6.15, 1.578, 10.356], [0.009, 7.654, 10.358], [3.131, 1.581, 10.43], [3.028, 7.65, 10.432], [4.645, 4.81, 11.342], [1.514, 4.419, 11.342], [4.63, 7.289, 11.389], [1.529, 1.94, 11.388], [4.684, 1.58, 11.566], [1.474, 7.651, 11.567], [4.625, 3.472, 13.259], [1.537, 5.754, 13.26], [1.539, 0.956, 13.408], [4.619, 8.266, 13.412], [1.036, 3.358, 13.78], [5.124, 5.865, 13.78], [0.944, 7.98, 13.977], [5.215, 1.244, 13.975], [3.08, 4.608, 14.995], [3.091, 6.905, 14.979], [3.071, 2.317, 14.974], [3.079, 9.23, 15.089], [5.424, 3.494, 15.612], [0.736, 5.729, 15.613], [5.385, 8.091, 15.721], [0.775, 1.13, 15.719], [4.626, 5.768, 16.615], [4.641, 1.18, 16.628], [1.523, 8.04, 16.632], [1.535, 3.453, 16.616], [3.888, 8.08, 17.487], [3.895, 3.47, 17.466], [2.269, 5.746, 17.465], [2.27, 1.141, 17.483], [6.154, 6.908, 18.311], [6.165, 2.311, 18.307], [6.155, 4.613, 18.29], [6.16, 9.224, 18.322], [2.262, 8.057, 19.154], [2.271, 3.46, 19.156], [3.89, 5.766, 19.163], [3.902, 1.157, 19.15], [1.534, 5.761, 20.038], [1.549, 1.146, 20.031], [4.622, 8.069, 20.041], [4.625, 3.462, 20.031], [0.819, 8.077, 20.911], [0.817, 3.458, 20.908], [5.342, 5.759, 20.92], [5.353, 1.144, 20.885], [3.076, 6.918, 21.787], [3.085, 2.312, 21.764], [3.078, 4.608, 21.784], [3.084, 9.218, 21.768], [5.352, 8.065, 22.587], [5.352, 3.459, 22.586], [0.798, 5.764, 22.618], [0.795, 1.15, 22.556], [4.601, 5.763, 23.488], [4.642, 1.145, 23.424], [1.535, 8.077, 23.463], [1.534, 3.453, 23.461]]}}], "notes_on_the_results": {"notes": ["the search could add or remove atoms at the chemical potentials given, as if from a reservoir, and the interface energy includes what that gained; had the two crystals been their only source, with pure elements left over, the same cells would give 2.37 J/m², or less if those elements reacted in turn"]}, "run_times": ["structure search with the learned potential PET-MAD, 3 runs (128 to 194 atoms): 901 to 1,084 s each on 16 vCPUs (AMD EPYC).", "r²SCAN relaxation in our DFT code, 2 runs (151 to 194 atoms): 77 to 150 s each on 16 vCPUs (AMD EPYC).", "r²SCAN single point in our DFT code (151 atoms): 472 s on 16 vCPUs (AMD EPYC).", "r²SCAN single point in our DFT code (194 atoms): 210 s on 16 vCPUs (AMD EPYC)."]}